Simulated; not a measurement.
{"film": "amorphous In–Ga–Zn oxide (In:Ga:Zn = 3:1:2)", "defect": "an oxygen vacancy", "series": "Oxygen vacancies in amorphous In–Ga–Zn oxide (In:Ga:Zn = 3:1:2), from site to site", "method": "Plane-wave PAW DFT in our DFT code, at the one k-point (¼, ¼, ¼) and at the film's own fixed lattice. r²SCAN found the structures, with the middle of a smooth cutoff at 330 eV in the searches and then at 540 eV. HSE06, DD-PBE0 and HISS are single points at those structures, at 510 eV. DD-PBE0 has 1/ε∞ = 0.26 of exact exchange, by the film's calculated ε∞, and HISS is a double range-separated hybrid. An even number of electrons was relaxed without spin, and then tested for a lower magnetic state in r²SCAN, but in the hybrids only at saddles with a narrow gap. \"HSE06, relaxed\" is no single point, but has each structure converged again in HSE06. At each charge DFT relaxed starting structures about the site, and for a full shell that stayed there a learned potential proposed more. The lowest form at the site was taken, which needn't be the lowest in the cell. Where hops were searched, it then settled, step by step, into any lower minimum that it reaches with its electrons kept, either over less than 0.2 eV or, if that minimum is no hop away, by a way no higher than its lowest hop. Values are for the settled form unless they say otherwise. A vacancy lies at that O site of the perfect film which is left over when all O are matched to those by the least movement, so it can move while trapped electrons stay on some of the same metals. An ionised one often settles at another site, and its main level then includes that move. Annealing, which wasn't done, would let an ionised one find lower sites and the glass close up further about it, and so raise its levels. A formation energy has the Fermi level at the conduction edge, counts O from ½O₂ and H from ½H₂ at rest, and has Kumagai and Oba's correction for a charge's images. A level (q/q′) is the Fermi level at which those charges tie. Levels are counted from the same method's conduction edge in the perfect cell, with its atoms at rest, so a negative one is in the gap and a positive one in the band. That edge is at Γ, from a 2×2×2 mesh. Electrons that spread over more than a quarter of the atoms are the band's, and give no value. Atoms' shares and charges, lengths and harmonic wavenumbers are r²SCAN's. A free energy adds the ideal gas and three modes for each atom that comes or goes, and no other change in the film's vibrations or edges. To see whether the glass itself had relaxed, each full shell's form was undone, with any missing O put back in the best of up to 25 holes. A form one hop away wasn't, and may include such a gain. It's the end of one of the lowest few hops, and others may end lower. In, Ga and Zn count as bonded to O within 2.65, 2.35 and 2.5 Å, and to H within 2.45, 2.2 and 2.25. A bond to O is broken or made if it passes that by 0.15 Å on both sides. Coordinates are in Å from the O, the vacant site, the H or the middle of two H.", "film's_making": "The film is modelled by 7 cubic, periodic and stoichiometric cells of 168 atoms, with no surface and no hydrogen of their own. A learned potential cooled each from a melt, at 10 K/ps from 1,900 to 700 K, at no pressure. 1 more of this film's cells was dropped for beginning to crystallise. r²SCAN relaxed the cells to zero pressure, though a cube keeps a shear stress of about 1 GPa, and aged them: it put a vacancy (neutral, and +2) or a proton at each O, or a hydride beside each metal atom, relaxed, undid that and relaxed again, and kept any form that was over 0.04 eV lower with no O–O or metal–metal bond. A wider search can still find lower ones. A sputtered or ALD film isn't made so, and its structure may differ.", "known_errors": "At 34 sites r²SCAN's search was repeated with twice the effort and another seed. Of their 60 forms, 49 kept their energy within 0.05 eV. Seven came out lower, by up to 0.4 eV (about 30% of r²SCAN's gap), and four higher, by up to 0.75. Forms in five compositions were relaxed again in cells eight times as large, in r²SCAN at the lower cutoff and with no new search. Some bare vacancies then gave their electrons to the band, and fell by 0.4 to 1.5 eV (30% of r²SCAN's gap or more), so the small cell can hold forms that a film wouldn't. They were all three neutral ones whose filled level lay within 0.3 eV of the conduction edge, three of 13 from there to 0.7, and seven of nine at +1 within 0.6, but none of 13 deeper forms. With electrons kept at the defect, 39 levels moved by 0.05 eV (root mean square; 4% of that gap), and 81 formation energies by 0.06, but 20 others, in which more than five atoms move over 0.5 Å, by 0.18 (15%). At the same structures, 16 r²SCAN levels differed in VASP by 0.04 eV, and 40 formation energies by 0.07 (root mean squares; 3 and 5% of the gap). From each method's conduction edge, 29 levels lay on average 0.57 eV higher in r²SCAN than in the RPA with G₀W₀'s edge, and 0.40 higher in HSE06 (19 and 14% of G₀W₀'s gap). DD-PBE0's and HISS's differed from the RPA's by 2 and 5% of it (root mean squares), though their gaps are 17% wider. Where the ionised vacancy barely stays at its site, how far it settles depends on the search. ", "lab_check": "We found no measured thermodynamic level or formation energy of this defect in an amorphous film, so those and their trends with composition are unchecked. In crystalline ZnO, each method makes the vacancy deep, with no stable +1 charge, as is observed. Its filled level's depth there was 32% (1.0 eV) less than its absorption peak's energy in HSE06, which misses our bar of 0.8 eV, and 9 to 11% less in DD-PBE0 and HISS. With no bar set, 53 neutral vacancies' filled levels in amorphous InGaZnO₄ were compared with the mean optical depths of states in two sorts of transistor, which were put down to vacancies only by comparison with DFT. On average HSE06's were 17 and 31% too shallow, DD-PBE0's 36 and 13% too deep, and HISS's within 15%. HSE06's gap of amorphous InGaZnO₄ is 21% under measured ones, and DD-PBE0's and HISS's are 8 to 9% over.", "cell": {"atoms": "In36 Ga12 Zn24 O96", "side_Å": 12.93, "film's_density_g/cm³": 6.19}, "site": "cell 4, site 139 (InGaZn2), an O that was chosen at random, apart from its cell's others", "that_O_in_the_perfect_film": {"its_metals_(and_how_many_O_each_has)": "Ga at 1.85 Å (4 O), Zn at 2.02 Å (4 O), Zn at 2.05 Å (4 O), In at 2.11 Å (5 O)", "Bader_charge_e": -1.3, "electron's_potential_energy_over_the_mean_at_O_eV": -0.31, "atoms_within_3.5_Å_xyz": "O 0.00 0.00 0.00; Ga 1.29 0.20 -1.31; Zn -1.84 -0.67 -0.51; Zn 0.13 1.90 0.77; In 0.77 -0.78 1.80; O 0.04 1.07 2.55; O 0.58 -1.08 -2.49; O 0.33 -2.67 0.96; O 0.68 1.72 -2.19; O 1.92 2.14 0.08; O -2.67 0.22 1.15; Zn -1.28 2.01 -1.86; O -2.02 0.24 -2.30; O -1.33 2.77 -0.07; O 2.68 0.09 1.83; O 3.04 -0.37 -1.26"}, "cell's_gap_eV": {"r²SCAN": 1.07, "HSE06": 2.15, "DD-PBE0": 2.94, "HISS": 3.04, "HSE06, relaxed": 2.22}, "calculated_static_permittivity_in_the_correction": 13.9, "charges": [{"charge": "+2", "starting_structures": "29, of which 5 went to another place or bonding", "film's_change": {"furthest_move": "O by 1.68 Å", "move_over_0.5_Å": "9 O and 1 Zn", "bonds_broken": "2 In–O, 2 Ga–O and 4 Zn–O", "bonds_made": "2 In–O, 1 Ga–O and 4 Zn–O"}, "atoms_within_3.5_Å_xyz": "O 1.49 0.61 0.53; Ga 1.49 0.14 -1.24; In 0.93 -0.72 2.11; Zn 0.14 2.12 1.15; O 0.53 -1.08 -2.26; O 0.39 -2.43 1.10; O 0.81 1.70 -1.93; O -0.23 0.85 2.65; Zn -1.18 1.99 -1.79; O -1.23 2.74 0.01; Zn -2.89 -0.60 -0.67; O -2.10 0.31 -2.25; O -2.87 0.30 1.12; O -2.39 -2.42 -0.62", "formation_energy_eV": {"r²SCAN": 2.56, "HSE06": 2.51, "DD-PBE0": 3.2, "HISS": 3.34, "HSE06, relaxed": 2.62}, "of_which_the_images'_correction_in_r²SCAN_eV": 0.35, "a_lower_form_one_hop_away": {"hop": "the vacancy moves", "barrier_in_r²SCAN_eV": 0.61, "formation_energy_eV": {"r²SCAN": 1.97, "HSE06": 2.05, "DD-PBE0": 2.74, "HISS": 2.92, "HSE06, relaxed": 2.17}}}, {"charge": "+1", "starting_structures": "4, of which 1 gave electrons to the conduction band", "trapped_electrons": {"of_the_highest_filled_level": "Ga with 3 O has 20% (and gains 0.43 e), In with 4 O has 12% (and gains 0.32 e)", "closest_of_those_metals": "Ga–In at 2.78 Å, against 3.30 in the perfect film"}, "film's_change": {"furthest_move": "O by 1.75 Å", "move_over_0.5_Å": "5 O, 2 Zn, 2 In and 1 Ga", "bonds_broken": "4 In–O and 1 Ga–O", "bonds_made": "1 In–O, 1 Ga–O and 1 Zn–O"}, "trapped_electrons'_Kohn–Sham_level_eV": {"r²SCAN": -0.85, "HSE06": -1.53, "DD-PBE0": -2.28, "HISS": -2.22}, "formation_energy_eV": {"r²SCAN": 3.72, "HSE06": 3.77, "DD-PBE0": 4.15, "HISS": 4.55}, "of_which_the_images'_correction_in_r²SCAN_eV": 0.09}, {"charge": "0", "starting_structures": "39, of which 9 gave electrons to the conduction band", "trapped_electrons": {"of_the_highest_filled_level": "Ga with 3 O has 17% (and gains 0.58 e), In with 4 O has 13% (and gains 0.54 e)", "closest_of_those_metals": "Ga–In at 2.55 Å, against 3.30 in the perfect film"}, "film's_change": {"furthest_move": "O by 1.68 Å", "move_over_0.5_Å": "7 O, 2 In, 1 Zn and 1 Ga", "bonds_broken": "3 In–O and 1 Ga–O", "bonds_made": "2 In–O, 1 Ga–O and 1 Zn–O"}, "atoms_within_3.5_Å_xyz": "Ga 1.39 -0.08 -0.98; In 0.97 -0.65 1.47; O 0.90 1.72 -1.34; Zn 0.26 2.26 0.87; O 0.07 1.05 2.46; O 0.69 -1.02 -2.41; Zn -1.09 1.97 -1.75; O 0.40 -2.73 0.91; Zn -2.76 -0.71 -0.58; O -2.06 0.26 -2.20; O -1.37 2.74 0.00; O -2.84 0.27 1.22; O -2.27 -2.52 -0.51; O 3.20 -0.52 -1.21", "trapped_electrons'_Kohn–Sham_level_eV": {"r²SCAN": -0.67, "HSE06": -1.31, "DD-PBE0": -2.04, "HISS": -1.88, "HSE06, relaxed": -1.32}, "formation_energy_eV": {"r²SCAN": 3.35, "HSE06": 3.11, "DD-PBE0": 3.14, "HISS": 3.46, "HSE06, relaxed": 3.1}, "a_lower_form_one_hop_away": {"hop": "the vacancy moves", "barrier_in_r²SCAN_eV": 1.34, "formation_energy_eV": {"r²SCAN": 3.07, "HSE06": 2.84, "DD-PBE0": 2.88, "HISS": 3.3, "HSE06, relaxed": 2.81}}}], "level_(+2/0)_from_the_conduction_edge_eV": {"r²SCAN": 0.4, "HSE06": 0.3, "DD-PBE0": -0.03, "HISS": 0.06, "HSE06, relaxed": 0.24}, "that_level_with_the_lower_forms_one_hop_away_eV": {"r²SCAN": 0.55, "HSE06": 0.39, "DD-PBE0": 0.07, "HISS": 0.19, "HSE06, relaxed": 0.32}, "stable_charge_at_the_conduction_edge,_before_any_hop": {"r²SCAN": "+2", "HSE06": "+2", "DD-PBE0": "0", "HISS": "+2", "HSE06, relaxed": "+2"}, "those_methods_agree_on_it": false, "levels_with_every_charge_at_the_chosen_site_eV": {"(+2/+1)": {"r²SCAN": 1.16, "HSE06": 1.27, "DD-PBE0": 0.95, "HISS": 1.2}, "(+1/0)": {"r²SCAN": -0.37, "HSE06": -0.66, "DD-PBE0": -1.01, "HISS": -1.09}}, "correlation_energy_U_there,_the_second_electron's_level_less_the_first's_eV": {"r²SCAN": -1.53, "HSE06": -1.93, "DD-PBE0": -1.96, "HISS": -2.29}, "notes": ["At charge +2, the film doesn't go back once the defect is undone, but in r²SCAN stays 0.51 eV over where it began.", "At charge +1, relaxing in HSE06 led to another structure, with a move of 0.6 Å, so that has no value.", "At charge 0, the film doesn't go back once the defect is undone, but in r²SCAN stays 0.13 eV over where it began.", "In DD-PBE0, the other charge is the stable one after that hop."], "note_on_the_runs": "A run of rough relaxations has up to four, with the time of all and the steps of the longest.", "run_times": ["rough r²SCAN relaxations of a search, in our DFT code, 42 runs (167 to 168 atoms): 65 to 840 s each on 8 vCPUs (AMD EPYC).", "relaxations with a learned potential, and not DFT, 2 runs (167 atoms): 3 to 6 s each on one shared H100.", "r²SCAN relaxation and single point, in our DFT code, 6 runs (167 to 168 atoms): 234 to 554 s each on 8 vCPUs (AMD EPYC).", "single points in HSE06, DD-PBE0, HISS, with the search for lower states, in our DFT code, 4 runs (167 to 168 atoms): 39 to 183 s each on one H200.", "HSE06 relaxation and single point, in our DFT code, 4 runs (167 to 168 atoms): 21 to 82 s each on one H200.", "rough r²SCAN relaxations of a search, in our DFT code, 2 runs (167 atoms): 257 to 258 s each on 4 vCPUs (AMD EPYC, Intel Xeon).", "the molecule O₂ in each method, in our DFT code (2 atoms): 46 s on one H200.", "r²SCAN force constants by finite differences, in our DFT code (168 atoms): 243 s on 8 vCPUs (AMD EPYC).", "single points in r²SCAN, HSE06, DD-PBE0, HISS, with the search for lower states, in our DFT code (168 atoms): 129 s on one H200.", "single points in HSE06, with the search for lower states, in our DFT code (168 atoms): 40 s on one H200."]}